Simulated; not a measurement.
{"formula": "Sr11In3Ga4", "space_group": "Fm-3m", "property": "surface energy and work function", "of": {"face": "(1 1 0)", "termination": "2 In, with 2 Sr at 0.58 Å and 4 Sr at 1.37 Å beneath it as cut"}, "method": {"name": "r²SCAN on a slab", "program": "dft", "known_error": "In our r²SCAN tests on four faces of Fe and Ni, work functions were 0.25 to 1.0 eV too low, and Fe's mean surface energy matched measurement; other magnets' are untested."}, "notes": ["The slab was started in the crystal's magnetic order, and no other was tried at the face.", "The surface stress is rough: in our test on one face of a metal, it went from 0.8 to 1.9 N/m with the mesh and the thickness.", "The cut isn't flat, but goes round some atoms.", "The cut breaks 15.9 Sr–Sr (3.97 to 4.19 Å), 9.4 Sr–In (3.52 to 3.81 Å) and 3.8 Sr–Ga (3.44 Å) bonds per nm², for the two new faces together.", "The slab is bare and stoichiometric. A learned potential (PET-OMat) chose its cut and starting positions, from which r²SCAN relaxed it. A reconstruction may have been missed, and no other thickness was tried."], "caution": "Some of these results are doubtful; see the notes after them.", "values": {"surface_energy_J_per_m2": 0.51, "work_function_eV": 2.76, "tensile_surface_stress_averaged_over_directions_N_per_m": 0.4, "outer_atoms_move_out_from_slab_middle_A": {"In": -0.64}}, "structure": {"cell": {"a": 17.367}, "sites": [["Sr", "4a", 0, 0, 0], ["Sr", "4b", 0.5, 0.5, 0.5], ["Sr", "32f", 0.3667, 0.3667, 0.3667], ["Sr", "48h", 0, 0.1693, 0.1693], ["In", "24e", 0.2809, 0, 0], ["Ga", "32f", 0.1947, 0.1947, 0.1947]], "relaxed_in": "r²SCAN", "starting_structure": "a calculated one from the Materials Project", "slab": {"atoms": 72, "thickness_A": 12.3, "surface_cell": {"a": 12.29, "b": 17.35, "gamma": 90.0}}}, "ground_state": {"method": "r²SCAN", "program": "dft", "energy_above_hull_meV_per_atom": 5, "magnetic_order": "antiferromagnetic"}, "notes_on_the_results": {"notes": ["Relaxing forms new Sr–In bonds of 3.58 Å in place of severed ones.", "It moves Sr atoms by up to 1.2 Å, so the values are of a face that has rearranged, and may no longer end as it was cut.", "The remaining notes are on the crystal's structure and ground state.", "DFT often gives a metal weak moments that the real one lacks, so this one's may not be real."]}, "run_times": {"this_property": ["The learned potential PET-OMat, first guess at the structure, which DFT may not use (72 atoms): 8 s on 4 vCPUs (AMD EPYC).", "The learned potential PET-OMat, screening and relaxations of candidate slabs, 2 runs (at most 96 atoms): 58 s (2 faces) and 2.0 min (1 face) on 16 vCPUs.", "r²SCAN relaxation in a fixed cell, 3 runs (72 atoms, 9 k-points, spin-polarised, cell with vacuum): from 4.8 min (4 steps) to 13 min (6 steps) on 16 vCPUs (AMD EPYC), summing to 30 min.", "r²SCAN single point, 4 runs (72 atoms, spin-polarised): from 5.2 min (100 k-points) to 17 min (20 k-points, cell with vacuum) on 16 vCPUs (AMD EPYC), summing to 47 min.", "Together these used 21 vCPU-hours.", "These runs were for 2 cuts of its faces together."]}}